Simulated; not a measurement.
{"formula": "Mg2Au3Al", "space_group": "Cmmm", "property": "plasma frequency and Fermi velocity", "method": {"name": "r²SCAN", "program": "The DFT code and BoltzTraP2 26.3.1", "known_error": "In our tests on 28 metals, its plasma frequencies missed the measured ones by 13% in the median and were mostly too high, most of all in the magnets Fe and FeSn, at 1.7 and 2.6 times the measured."}, "notes": ["BoltzTraP2 interpolated the bands from 2268 irreducible k-points. The sums over the Fermi surface are at 300 K, without spin–orbit coupling. The plasma frequency is Drude's, unscreened. All electrons are taken to have one mean free path λ, which isn't calculated. Correlations that make electrons heavier are left out."], "structure": {"cell": {"a": 4.556, "b": 13.851, "c": 3.234}, "sites": [["Mg", "4i", 0, 0.3277, 0], ["Au", "2c", 0.5, 0, 0.5], ["Au", "4j", 0, 0.1536, 0.5], ["Al", "2a", 0, 0, 0]], "relaxed_in": "r²SCAN", "starting_structure": "a calculated one from the Alexandria database"}, "values": {"plasma_frequency_eV": 7.77, "rms_fermi_velocity_1e5_m_per_s": 12.4, "resistivity_times_mean_free_path_1e-16_ohm_m2": 10.4, "lowest_plasma_frequency_eV": 7.13, "highest_plasma_frequency_eV": 8.13, "resistivity_times_mean_free_path_along_best_axis_1e-16_ohm_m2": 9.8, "resistivity_times_mean_free_path_along_worst_axis_1e-16_ohm_m2": 11.7}, "ground_state": {"method": "r²SCAN", "program": "dft", "energy_above_hull_meV_per_atom": 26, "magnetic_order": "none"}, "notes_on_the_results": {"notes": ["The plasma frequency is 8.13 eV along c, 8.02 along a and 7.13 along b, with a root mean square of 7.77. On their own k-mesh, these sums have 0.26 states per eV and atom at the Fermi level.", "The resistivity times λ is 9.80 × 10⁻¹⁶ Ω m² along c, 9.94 along a and 11.7 along b, with a harmonic mean of 10.4."]}, "run_times": {"this_property": ["r²SCAN single point with band energies (6 atoms, 432 k-points, bands at 132 k-points): 12 s on 4 vCPUs (AMD EPYC).", "r²SCAN single point with band energies, 7 runs (6 atoms, 432 k-points): from 6 s (bands at 336 k-points) to 14 s (bands at 1,134 k-points) on 16 vCPUs (AMD EPYC), summing to 67 s.", "BoltzTraP2, band interpolation and Boltzmann transport, 4 runs (6 atoms, 6 bands): from 13 s (132 irreducible k-points) to 34 s (2,268 irreducible k-points) on 4 vCPUs (Intel Xeon), summing to 75 s.", "Together these used 24 vCPU-minutes."]}}